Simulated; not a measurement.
{"formula": "CsK2AlO3", "space_group": "C2/m", "property": "effective masses", "method": {"name": "r²SCAN without spin–orbit coupling or phonons, as the bare bands' conductivity masses, averaged over each edge's carriers at 300 K", "program": "The DFT code and BoltzTraP2 26.3.1", "known_error": "We have no test on bands as narrow as its holes', whose masses depend strongly on the functional, and whose real carriers often hop as small polarons, while in our tests the electrons' masses of 12 semiconductors were 8% off HSE06's."}, "notes": ["A carrier's mass is the harmonic mean over directions.", "The distance to the next band is the least at one k-point, among the states within 0.1 eV of the edge.", "Coordinates of k are in the reciprocal axes of the conventional cell.", "The remaining notes are on the crystal's structure and ground state.", "The gap in r²SCAN is typically 20 to 30% too narrow, by our tests."], "structure": {"cell": {"a": 6.838, "b": 11.49, "c": 6.929, "beta": 104.22}, "sites": [["Cs", "4g", 0, 0.2103, 0], ["K", "4h", 0, 0.2859, 0.5], ["K", "4i", 0.1371, 0, 0.3641], ["Al", "4i", 0.3584, 0, 0.8353], ["O", "4i", 0.3653, 0, 0.1021], ["O", "8j", 0.2446, 0.1242, 0.7066]], "relaxed_in": "r²SCAN", "starting_structure": "a calculated one, made by putting other elements into a structure from the Materials Project or the Crystallography Open Database and relaxing it with the learned potential PET-OMat"}, "values": {"electron_mass_mₑ": 0.44, "electron_masses_by_direction_mₑ": {"at 17° from [101]": 0.41, "along b": 0.43, "at 18° from [10−1]": 0.49}, "electron_density_of_states_mass_mₑ": 0.44, "effective_density_of_conduction_states_at_300_K_per_cm3": 7.2e+18, "conduction_bottom_at": "Γ", "distance_to_the_next_conduction_band_eV": 1.6, "hole_mass_mₑ": 5.3, "hole_masses_by_direction_mₑ": {"at 8° from [101]": 4.2, "along b": 4.2, "at 7° from [10−1]": 10}, "hole_density_of_states_mass_mₑ": 5.6, "effective_density_of_valence_states_at_300_K_per_cm3": 3.3e+20, "valence_top_at": "zone-boundary point k = (0, 1, 0.5)", "distance_to_the_next_valence_band_eV": 0.02}, "ground_state": {"method": "r²SCAN", "program": "dft", "energy_above_hull_meV_per_atom": 3, "magnetic_order": "none"}, "run_times": {"this_property": ["r²SCAN single point with band energies, 5 runs (14 atoms, 36 k-points): from 8 s (bands at 64 k-points) to 14 s (bands at 320 k-points) on 16 vCPUs, summing to 57 s.", "r²SCAN single point with band energies (14 atoms, 36 k-points, bands at 42 k-points): 12 s on 4 vCPUs (Intel Xeon).", "BoltzTraP2, band interpolation and Boltzmann transport (14 atoms, 6 bands, 505 irreducible k-points): 23 s on 4 vCPUs (Intel Xeon).", "Together these used 18 vCPU-minutes."]}}